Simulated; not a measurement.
{"formula": "ZnMn3N2", "space_group": "P6_3/mmc", "property": "altermagnetism and spin splitting", "method": {"name": "r²SCAN", "program": "dft", "known_error": "Its classing of a given order agreed with a second analysis for all 137 antiferromagnets in our tests, so it is as sure as the calculated order and structure."}, "notes": ["The remaining notes are on the crystal's structure and ground state.", "r²SCAN can give a metal moments that are too large, or that the real one lacks, and can choose the wrong order.", "r²SCAN's large moments on Mn made several metals' volumes over 5% too large in our tests."], "caution": "The crystal's structure or ground state is in some doubt; see the notes after the results.", "values": {"is_altermagnet": false, "largest_spin_moment_within_a_sphere_μB": 3.16, "best_other_order_less_best_altermagnet_meV_per_magnetic_atom": -165}, "structure": {"cell": {"a": 2.913, "c": 17.974}, "sites": [["Zn", "2b", 0, 0, 0.25], ["Mn", "2a", 0, 0, 0], ["Mn", "4f", "1/3", "2/3", 0.1314], ["N", "4f", "1/3", "2/3", 0.5679]], "relaxed_in": "r²SCAN", "starting_structure": "a calculated one from the Open Quantum Materials Database"}, "ground_state": {"method": "r²SCAN", "program": "dft", "energy_above_hull_meV_per_atom": 38, "magnetic_order": "antiferromagnetic"}, "notes_on_the_results": {"notes": ["In the calculated order, spins are opposed in 2/3 of the Mn1–Mn2 pairs at 2.90 Å and in 2/3 of the Mn1–Mn1 pairs at 2.91 Å. An element's sites are numbered as they come in the structure. The real crystal's pattern can be another.", "It isn't an altermagnet, since a translation takes one spin's atoms to the other's, which makes the two spins' bands the same at every k-point. Of the orders that were searched, the best altermagnet lies 165 meV per Mn higher. That compares the best order of each sort on the structure and k-points of the search's rougher runs, and so leaves out what each gains by relaxing.", "The remaining notes are on the crystal's structure and ground state.", "In its magnetic order, a distortion strains the crystal by up to 1.5% and shifts atoms by up to 0.08 Å, which is averaged out in the structure that is given."]}}